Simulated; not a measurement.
{"step": "CCHCCHCHO* + O* → CCHCCHCO* + OH*", "face": "Ru(0001)", "about": "Part of a network of reactions for the thermal atomic layer deposition of Ru on itself. The slab was cut from the crystal at rev-vdW-DF2's lattice (a = 2.711, c = 4.276 Å), and is 6.4 Å thick, with its lowest 50% of atoms held. In rev-vdW-DF2's tests of this slab with Cl, CO and an adatom, a finer k-mesh than the energies' moved an energy of adsorption by up to 0.01 eV (0.5%), a wider cell (where the site was the same) by 0.01 eV (0.6%), and more held layers by 0.07 eV (3.3%), where the percentages are of those energies' mean size.", "method": "Plane-wave PAW DFT in our DFT code. rev-vdW-DF2 made the structures and vibrations, from starts that learned potentials proposed, and r²SCAN+rVV10, optB88-vdW and RPBE are single points on those structures. optB88-vdW is close kin to rev-vdW-DF2, so their agreement shows little, and RPBE has no dispersion, so it binds large fragments too weakly. A star marks what is adsorbed. Each fragment is alone in its cell on a clean face, where a film that grows is crowded and rough. Energies are electronic, with no zero-point energy unless they say so. The slab is Ru64, with its lowest 32 atoms held, in a cell of 1.02 nm² by 22.5 Å, with a dipole correction. Its k-mesh is 2×2 shifted for structures and 3×3 shifted for energies, which are extrapolated from a Gaussian smearing of 0.2 eV. Each energy had a search for lower electronic states. rev-vdW-DF2's also tested for a magnet, and the other methods have spin only where it found one. Wavenumbers are with the slab held still, so by the reduced mass the stretch of a bond to one of its atoms is too low, by up to about half where that atom is much the lighter. Reactants and products are each at their lowest found, and apart, from runs that aren't among those timed here. Atoms count as bonded within 1.22 times the sum of their covalent radii plus 0.1 Å, and hollows of different stacking aren't told apart.", "search": "The learned potential PET-MAD began 18 scans and 40 guesses with the bonds half made, and refined the lowest, which it also tried at 24 other places. Another learned potential climbed from 32 copies of the lowest tops. DFT tried 2 of the lowest paths, and a lower one may exist. Moves between sites and conformers are taken to be faster than the step. One calculator jumped between all these structures, which is the likely cause of any warning on its trajectory's energy.", "known_errors": ["Against 15 barriers of small molecules on Ru, Rh, Ir and NiAl, derived from measurements (three are those of functionals that match molecular beams, one of them RPBE), the mean absolute error was 0.41 eV (46% of the mean size) in rev-vdW-DF2, 0.50 (55%) in r²SCAN+rVV10, 0.35 (39%) in optB88-vdW and 0.16 (18%) in RPBE. On average rev-vdW-DF2 put the 7 from the gas 0.56 eV (77%) too low, the 5 splittings on the surface 0.29 eV (31%) too low and the 3 recombinations 0.28 eV (22%) too high. In rev-vdW-DF2, 29 differences between them of over 0.2 eV (0.87 on average) were 58% off, and 86% had the right sign. So rev-vdW-DF2 missed our pass mark (0.2 eV and 25%, with differences under 50% off and 85% right in sign). RPBE met it. Trends between faces are barely tested. No measured case had a halogen, a precursor or a large ligand, or was on Mo or a silicide.", "A random 162 steps were searched again on PET-MAD alone, about three times as hard and from another seed. In rev-vdW-DF2 its top was over 0.1 eV lower (about 14% of a typical barrier) in 24, and that much higher in 11. Only 10 of the lower ones were converged saddles that lead to the products, and those were at most 0.5 eV lower.", "As a test of the program alone, VASP made r²SCAN+rVV10 single points on the same structures for 1099 steps of smaller fragments without spin. Its barriers differed from our DFT code's by a mean 0.004 eV (0.6% of their mean size), and by at most 0.03."], "outcome": "The top is a saddle that was converged on DFT's forces, with a negative curvature along its mode. DFT relaxations from its two sides gave the structures before and after it. Those could stop at 0.05 eV/Å, so either may be a shelf and no true minimum.", "top_above_the_reactants_eV": {"rev-vdW-DF2": 1.55, "r²SCAN+rVV10": 1.64, "optB88-vdW": 1.68, "RPBE": 1.64, "range": "0.13 eV, 8% of their mean size (0.13 eV without RPBE)"}, "reaction_energy_eV": {"rev-vdW-DF2": 0.37, "r²SCAN+rVV10": 0.42, "optB88-vdW": 0.43, "RPBE": 0.38, "range": "0.06 eV, 15% of their mean size (0.06 eV without RPBE)", "signs": "agree"}, "rates": {"about": "By transition-state theory, at kT/h over the highest in free energy of the top and the two sides, with no tunnelling, diffusion or count of equivalent paths. Where two fragments meet, a constant is per site, and is to be multiplied by both coverages. The adsorbate's atoms vibrate harmonically on a rigid slab, with imaginary modes and those under 50 cm⁻¹ raised to that, which understates the entropy of what is loosely bound.", "°C": [200, 300, 400], "forward": {"rev-vdW-DF2_zero_point_change_to_the_top_eV": -0.17, "rev-vdW-DF2_prefactor_over_the_top_at_300_°C_per_s": "4.6e+12", "log10_rate_constant_per_s": {"rev-vdW-DF2": [-2.0, 0.6, 2.4], "r²SCAN+rVV10": [-3.0, -0.2, 1.7], "optB88-vdW": [-3.4, -0.5, 1.5], "RPBE": [-3.0, -0.2, 1.8], "range": [1.4, 1.1, 0.9], "range_without_RPBE": [1.4, 1.1, 0.9]}}, "backward": {"rev-vdW-DF2_zero_point_change_to_the_top_eV": -0.12, "rev-vdW-DF2_prefactor_over_the_top_at_300_°C_per_s": "2.8e+12", "log10_rate_constant_per_s": {"rev-vdW-DF2": [1.1, 3.1, 4.5], "r²SCAN+rVV10": [0.7, 2.7, 4.2], "optB88-vdW": [0.5, 2.6, 4.0], "RPBE": [0.4, 2.5, 4.0], "range": [0.7, 0.6, 0.5], "range_without_RPBE": [0.6, 0.5, 0.5]}}}, "in_rev-vdW-DF2": {"apart": {"CCHCCHCHO*": "C to 3 Ru; C to 1 Ru (×3); C to 2 Ru; O to 1 Ru", "O*": "O to 3 Ru", "CCHCCHCO*": "C to 3 Ru (×2); C to 1 Ru (×2); C to 2 Ru; O to 1 Ru", "OH*": "O to 3 Ru"}, "along_the_path": {"before": {"eV_against_the_top_on_the_structures_mesh": -0.93, "parting_C7–H8_Å": 1.11, "forming_H8–O10_Å": 2.21, "bonded": "C to 3 Ru (×2); C to 1 Ru (×3); O to 1 Ru; O to 3 Ru"}, "top": {"eV_against_the_top_on_the_structures_mesh": 0.0, "parting_C7–H8_Å": 1.5, "forming_H8–O10_Å": 1.28, "bonded": "C to 3 Ru (×2); C to 1 Ru (×2); C to 2 Ru; H to 1 Ru; O to 1 Ru; O to 3 Ru"}, "after": {"eV_against_the_top_on_the_structures_mesh": -0.8, "parting_C7–H8_Å": 2.83, "forming_H8–O10_Å": 0.98, "bonded": "C to 3 Ru (×3); C to 1 Ru (×2); O to 1 Ru; O to 3 Ru"}}, "at_the_top": {"bonds_to_the_slab_Å": {"C1–Ru(s)": [2.0, 2.04, 2.07], "C2–Ru(s)": [2.18], "C4–Ru(s)": [2.08, 2.25, 2.51], "C5–Ru(s)": [2.22], "C7–Ru(s)": [2.22, 2.23], "H8–Ru(s)": [1.89], "O9–Ru(s)": [2.12], "O10–Ru(s)": [2.02, 2.08, 2.17]}, "own_bonds_Å": {"C1–C2": 1.45, "C2–C4": 1.45, "C4–C5": 1.46, "C5–C7": 1.46, "C7–O9": 1.31}, "bader_charge_e": -1.97, "bader_charges_e": {"C1": -0.49, "C2": -0.08, "C4": -0.23, "C5": -0.12, "C7": 0.38, "O9": -1.02, "O10": -0.9}, "work_function_eV": {"clean": 5.3, "with_it": 5.02}, "d_band_centre_of_the_bonded_atoms_when_clean_eV": -1.46, "largest_move_of_a_slab_atom_Å": 0.17, "wavenumbers_cm-1": "1480i 182 221 276 292 322 332 376 411 451 459 467 477 501 506 536 643 793 823 936 1026 1053 1101 1124 1221 1261 1296 1363 3007 3008", "structure_Å": "C1 0.00 0.00 1.29; C2 0.24 1.17 2.10; H3 -0.44 1.47 2.91; C4 1.31 2.06 1.67; C5 1.45 3.43 2.15; H6 0.76 3.83 2.91; C7 2.53 4.32 1.74; H8 3.65 3.34 1.85; O9 2.57 5.58 2.09; O10 4.09 2.21 1.42; Ru(s) -1.48 -0.79 0.12; Ru(s) 1.35 -0.83 0.07; Ru(s) -0.12 1.61 -0.01; Ru(s) 2.61 1.50 0.15; Ru(s) 1.20 3.93 0.00; Ru(s) 3.98 3.93 0.09; Ru(s) 2.64 6.26 0.08; Ru(s) 5.40 1.51 0.05"}}, "run_times": ["a search for a fragment's poses with the learned potential PET-MAD (73 atoms): 220 s on 16 vCPUs (AMD EPYC).", "a search for a step's saddles with the learned potential PET-MAD (74 atoms): 1,268 s on 16 vCPUs (AMD EPYC).", "rev-vdW-DF2 search for a saddle and its ends in our DFT code, with the learned potential PET-MAD choosing the steps (74 atoms): 480 s on 16 vCPUs (AMD EPYC).", "rev-vdW-DF2 relaxation of a slab in our DFT code (64 atoms): 29 s on 16 vCPUs (AMD EPYC).", "rev-vdW-DF2 single point on a slab in our DFT code, with a search for lower electronic states, 3 runs (64 to 74 atoms): 16 to 310 s each on 16 vCPUs (AMD EPYC).", "r²SCAN+rVV10 single point on a slab in our DFT code, with a search for lower electronic states, 2 runs (64 to 74 atoms): 108 to 130 s each on 16 vCPUs (AMD EPYC).", "optB88-vdW single point on a slab in our DFT code, with a search for lower electronic states, 2 runs (64 to 74 atoms): 32 to 62 s each on 16 vCPUs (AMD EPYC).", "RPBE single point on a slab in our DFT code, with a search for lower electronic states, 2 runs (64 to 74 atoms): 24 to 30 s each on 16 vCPUs (AMD EPYC).", "searches for saddles and their ends with a learned potential, and not DFT (74 atoms): 15 s on one shared H100.", "rev-vdW-DF2 force constants of an adsorbate by finite differences in our DFT code, 2 runs (74 atoms): 326 to 388 s each on 16 vCPUs (AMD EPYC)."]}